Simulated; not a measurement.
{"material": "Fm-3m ScB₁₂(111) on Pmmn RuB₂(100)", "family": "joints between two conductors", "design": {"substrate": "RuB2", "film": "ScB12", "fit": 1}, "method": "One abrupt interface between two stoichiometric slabs in vacuum, at 0 K, with the film strained to the substrate. Indices are on the axes of each space group's standard setting. Each crystal was relaxed beforehand in r²SCAN+rVV10 in VASP. The learned potential PET-MAD ranked its faces and endings, and with D3 chose the arrangement, and but for magnetic metals and some other magnets set the film's thinning and inner displacements and each slab's far face, which DFT holds as they are. r²SCAN+rVV10 in our DFT code (PAW, 480 eV, dipole correction) relaxed up to 6 Å on each side of the interface, and the same atoms of each slab alone, for up to three pairs of endings. The values are those of the pair with the highest work of separation less the cost of its two cuts, which is the potential's less what the bare slabs gain in DFT.", "check_against_measurements": {"summary": "The works were compared with published values for 30 pairs. The 6 pairs of solid elements, whose values rest on estimated surface energies, were 0.27 J/m² off (root mean square), but the 24 of a metal on a carbide, nitride or boride, mostly measured as liquid drops and then raised by 28% (the median by which the solid metals' calculated surface energies exceed their liquids' measured surface tensions), were 1.3 J/m² too high on average, and their differences hardly beat predicting none (1.15 against 1.26 J/m²). The work functions of 41 faces, nearly all of elements, were 0.31 eV off, and 0.11 eV too low on average. Works between other compounds, and the distance, are unchecked. About a fifth of the library was added after this comparison: most of its magnets, ordered alloys and semimetals, every crystal of over 24 atoms, and those with Pr, Nd or a noble gas.", "properties": {"work of separation": {"bar": "missed, with an error in a change of 1.18 J/m², against a bar of 0.45 and 1.44 for predicting no change", "least_change_taken_as_resolved": "1.45 J/m²"}, "contact potential": {"bar": "missed, with an error in a change of 0.41 eV, against a bar of 0.30 and 0.82 for predicting no change", "least_change_taken_as_resolved": "0.45 eV"}}}, "warnings": ["Nothing tests how far the two crystals would react in time, or whether this interface could be grown. Other faces, endings or oxygen contents can give very different values."], "caution": "Some of these results are doubtful; see the notes after them.", "substrate": {"formula": "RuB2", "space_group": "Pmmn", "lattice_lengths_A": [2.861, 4.645, 4.038], "face": "(100)", "cells_in_the_ending": 1, "outer_planes_before_relaxing": "RuB₂, RuB₂ at 1.4 Å, RuB₂ at 2.9 Å", "on_the_relaxed_bare_face": "each element's outermost atom lies at a depth of 0.0 Å for B and 0.1 Å for Ru", "bare_work_function_eV": 5.12}, "film": {"formula": "ScB12", "space_group": "Fm-3m", "lattice_lengths_A": [7.398, 7.398, 7.398], "face": "(111)", "cells_in_the_ending": 1, "outer_planes_before_relaxing": "B₆, B₃ at 1.4 Å, Sc at 2.1 Å, B₃ at 2.8 Å", "on_the_relaxed_bare_face": "each element's outermost atom lies at a depth of 0.0 Å for B and 2.4 Å for Sc", "note": "The lattice lengths are the unstrained crystal's, and the bare levels the strained film's.", "bare_work_function_eV": 5.8}, "fit": "3 cells of ScB₁₂(111) on 4 of RuB₂(100), with [11-2] along [010], in 75.0 Å² and 213 atoms; the film is strained by +2.9% and +2.5% in the plane and −0.4% along its normal", "values": {"work_of_separation_J_per_m2": 4.34, "shortest_distance_across_A": 1.77, "contact_potential_eV": 0.68}, "standard_errors": {}, "definitions": {"work_of_separation_J_per_m2": "The energy to part the interface into two relaxed slabs, with the film still strained.", "shortest_distance_across_A": "The shortest distance between an atom of the substrate and one of the film.", "contact_potential_eV": "The film's work function less the substrate's, on the bare faces that join."}, "search": ["the learned potential PET-MAD, with D3's dispersion, relaxed 32 placings of 2 pairs of endings, and has a work of separation of 4.80 J/m² for this one", "RuB₂ ends, before relaxing and in one cell of its face, in RuB₂, RuB₂ at 1.4 Å, RuB₂ at 2.9 Å", "ScB₁₂ ends, before relaxing and in one cell of its face, in B₆, B₃ at 1.4 Å, Sc at 2.1 Å, B₃ at 2.8 Å"], "other_endings": ["in the same DFT with ScB₁₂ ending in B₃, Sc at 0.7 Å, B₃ at 1.4 Å, B₆ at 2.8 Å, which ranks 0.72 J/m² behind: contact potential +0.05 eV and work of separation 3.63 J/m², with a bare work function of 5.17 eV for ScB₁₂ and B–B nearest across (its joined cell's furthest atom, of B, moved 0.47 Å)"], "bonding": "shortest distance across 1.77 Å (B–B, the film's atom first); contacts within 1.17 times their covalent radii and 0.7 Å of both atoms' shortest: B–B 16.0 per nm² at 1.77–1.87 Å, B–Ru 18.7 per nm² at 2.04–2.42 Å", "structure": {"cell_A": [[0.0, 9.29, 0.0], [-8.075, -4.645, 0.0], [0.0, 0.0, 35.84]], "symbols": "Ru B B Ru B B Ru B B Ru B B Ru B B Ru B B Ru B B Ru B B Ru B B Ru B B Ru B B Ru B B Ru B B Ru B B Ru B B Ru B B Ru B B Ru B B Ru B B Ru B B Ru B B Ru B B Ru B B Ru B B Ru B B Ru B B Ru B B Ru B B Ru B B Ru B B Ru B B Ru B B B B B Sc B B B B B B B B B B B B Sc B B B B B B B B B B B B Sc B B B B B B B B B B B B Sc B B B B B B B B B B B B Sc B B B B B B B B B B B B Sc B B B B B B B B B B B B Sc B B B B B B B B B B B B Sc B B B B B B B B B B B B Sc B B B B B B B B B", "substrate_atoms": 96, "positions_from_the_learned_potential_A": [[-0.58, 0.0, 6.64], [-2.55, 3.81, 6.57], [-2.55, 0.85, 6.57], [-3.38, 2.33, 7.82], [-1.42, 3.22, 7.86], [-1.42, 1.43, 7.86], [-0.59, 0.0, 9.38], [-2.54, 3.74, 9.32], [-2.54, 0.91, 9.32], [-3.42, 2.32, 10.74], [-1.46, 3.24, 10.75], [-1.46, 1.41, 10.76], [-0.63, 0.0, 12.23], [-2.57, 3.72, 12.21], [-2.57, 0.92, 12.2], [-3.43, 2.32, 13.62], [-1.49, 3.24, 13.68], [-1.49, 1.4, 13.68], [-0.67, -0.03, 15.15], [-2.55, 3.69, 15.18], [-2.58, 0.92, 15.14], [-3.62, 2.3, 16.4], [-1.36, 3.15, 16.76], [-1.18, 1.31, 16.82], [-0.58, 4.65, 6.64], [-2.55, -0.84, 6.57], [-2.55, 5.49, 6.57], [-3.38, 6.97, 7.82], [-1.42, 7.87, 7.86], [-1.42, 6.07, 7.86], [-0.59, 4.65, 9.38], [-2.54, -0.91, 9.32], [-2.54, 5.55, 9.32], [-3.42, 6.97, 10.74], [-1.46, 7.88, 10.75], [-1.46, 6.05, 10.76], [-0.63, 4.64, 12.23], [-2.57, -0.92, 12.19], [-2.57, 5.56, 12.19], [-3.44, 6.96, 13.58], [-1.5, 7.88, 13.67], [-1.5, 6.04, 13.68], [-0.68, 4.66, 15.18], [-2.6, -0.92, 15.13], [-2.61, 5.55, 15.13], [-3.73, 7.0, 16.3], [-1.72, 7.86, 16.76], [-1.79, 5.99, 16.74], [-4.62, 4.65, 6.64], [-6.59, -0.84, 6.57], [-6.59, 5.49, 6.57], [-7.42, -2.32, 7.82], [-5.46, -1.42, 7.86], [-5.46, 6.07, 7.86], [-4.63, 4.65, 9.38], [-6.58, -0.91, 9.32], [-6.58, -3.74, 9.32], [-7.46, -2.32, 10.74], [-5.5, -1.41, 10.75], [-5.5, 6.05, 10.76], [-4.65, 4.64, 12.18], [-6.62, -0.9, 12.16], [-6.62, -3.74, 12.16], [-7.5, -2.32, 13.52], [-5.53, -1.42, 13.58], [-5.52, 6.06, 13.58], [-4.67, 4.63, 15.01], [-6.69, -0.83, 14.94], [-6.67, -3.8, 14.94], [-7.43, -2.3, 16.27], [-5.56, -1.45, 16.13], [-5.56, -3.18, 16.16], [-4.62, 0.0, 6.64], [-6.59, 3.81, 6.57], [-6.59, 0.85, 6.57], [-7.42, 2.33, 7.82], [-5.46, 3.22, 7.86], [-5.46, 1.43, 7.86], [-4.63, 0.0, 9.38], [-6.58, 3.74, 9.32], [-6.58, 0.91, 9.32], [-7.46, 2.32, 10.74], [-5.5, 3.24, 10.75], [-5.5, 1.41, 10.76], [-4.65, 0.01, 12.18], [-6.62, 3.73, 12.17], [-6.62, 0.92, 12.18], [-7.5, 2.32, 13.58], [-5.53, 3.23, 13.6], [-5.54, 1.42, 13.61], [-4.68, 0.03, 15.02], [-6.65, 3.71, 15.02], [-6.65, 0.94, 15.04], [-7.52, 2.33, 16.4], [-5.6, 3.25, 16.45], [-5.6, 1.32, 16.57], [-4.8, 2.72, 29.27], [-6.4, 2.73, 29.25], [-5.6, 1.33, 29.25], [-5.64, 5.27, 28.55], [-3.81, 3.27, 28.07], [-2.03, 3.29, 28.08], [-2.93, 4.78, 28.11], [-4.71, 0.65, 26.65], [-3.83, 2.16, 26.65], [-6.55, 0.65, 26.67], [-7.42, 2.16, 26.67], [-4.75, 3.71, 26.57], [-6.49, 3.71, 26.58], [-2.03, 4.29, 25.17], [-3.81, 4.3, 25.18], [-2.93, 2.73, 25.22], [-5.62, 2.18, 24.52], [-1.15, 4.8, 23.82], [-4.69, 4.82, 23.82], [-2.93, 1.7, 23.88], [-7.4, 2.17, 22.43], [-6.52, 3.67, 22.43], [-3.86, 2.16, 22.45], [-4.73, 3.67, 22.44], [-2.05, 5.21, 22.31], [-3.8, 5.22, 22.31], [-7.37, 1.19, 20.95], [-3.85, 1.21, 20.96], [-5.63, 4.2, 20.91], [-3.0, 3.68, 20.47], [-6.45, 1.58, 19.6], [-4.74, 1.63, 19.61], [-5.65, 3.23, 19.42], [-4.73, 3.93, 17.85], [-3.89, 5.45, 17.96], [-1.24, 3.8, 18.46], [-2.1, 5.34, 18.45], [-2.1, 2.24, 18.07], [-3.89, 2.37, 18.41], [-7.49, -1.93, 29.27], [-1.01, 2.73, 29.25], [-0.22, 1.33, 29.25], [-0.25, 5.27, 28.55], [-6.5, -1.37, 28.07], [-4.73, -1.36, 28.08], [-5.62, 0.14, 28.11], [-7.4, -3.99, 26.65], [-6.52, -2.49, 26.65], [-1.17, 0.65, 26.67], [-2.04, 2.16, 26.67], [-7.44, -0.93, 26.57], [-1.11, 3.71, 26.58], [-4.72, -0.35, 25.17], [-6.5, -0.34, 25.18], [-5.62, -1.92, 25.22], [-0.24, 2.18, 24.52], [-3.84, 0.16, 23.82], [-7.38, 0.17, 23.82], [-5.62, -2.95, 23.88], [-2.01, 2.17, 22.43], [-1.13, 3.67, 22.43], [-6.55, -2.48, 22.45], [-7.42, -0.97, 22.44], [-4.74, 0.57, 22.31], [-6.5, 0.57, 22.31], [-2.08, 1.27, 20.95], [-6.54, -3.53, 20.9], [-0.13, 4.27, 20.98], [-5.61, -0.83, 20.4], [-1.25, 2.03, 19.63], [-7.61, -3.15, 19.52], [-8.03, -1.39, 19.56], [-7.51, -0.72, 18.0], [-6.63, 0.78, 17.95], [-3.7, -0.73, 18.02], [-4.6, 0.77, 17.96], [-4.65, -2.24, 18.41], [-6.57, -2.23, 18.41], [-2.11, 7.36, 29.27], [-3.7, -1.91, 29.25], [-2.91, 5.98, 29.25], [-2.95, 0.62, 28.55], [-1.11, 7.92, 28.07], [-7.42, 3.29, 28.08], [-0.23, 0.14, 28.11], [-2.01, 5.3, 26.65], [-1.14, 6.8, 26.65], [-3.86, 5.3, 26.67], [-4.73, -2.49, 26.67], [-2.05, -0.93, 26.57], [-3.8, -0.93, 26.58], [-7.41, 4.29, 25.17], [-1.12, -0.34, 25.18], [-0.24, 7.37, 25.22], [-2.93, 6.83, 24.52], [-6.53, 4.8, 23.82], [-2.0, 0.17, 23.82], [-0.24, 6.34, 23.88], [-4.7, -2.48, 22.43], [-3.82, -0.97, 22.43], [-1.17, 6.81, 22.45], [-2.04, -0.97, 22.44], [-7.43, -4.08, 22.31], [-1.11, 0.57, 22.31], [-4.69, 5.75, 20.9], [-1.06, 5.91, 20.96], [-3.02, -0.36, 20.98], [-0.18, 8.32, 20.47], [-3.62, 6.14, 19.54], [-1.9, 6.65, 19.62], [-3.18, -1.4, 19.58], [-1.91, -0.83, 18.46], [-1.04, 0.71, 18.5], [-6.51, 3.91, 17.87], [-7.35, -3.84, 17.93], [-7.34, 2.38, 18.45], [-1.02, 6.9, 18.11]], "relaxed_positions_A": [[-0.58, 0.0, 6.64], [-2.55, 3.81, 6.57], [-2.55, 0.85, 6.57], [-3.38, 2.33, 7.82], [-1.42, 3.22, 7.86], [-1.42, 1.43, 7.86], [-0.59, 0.0, 9.38], [-2.54, 3.74, 9.32], [-2.54, 0.91, 9.32], [-3.42, 2.32, 10.74], [-1.46, 3.24, 10.75], [-1.46, 1.41, 10.76], [-0.61, -0.0, 12.22], [-2.56, 3.73, 12.21], [-2.56, 0.92, 12.21], [-3.43, 2.32, 13.61], [-1.48, 3.24, 13.69], [-1.48, 1.4, 13.68], [-0.64, 0.0, 15.15], [-2.55, 3.67, 15.19], [-2.57, 0.93, 15.15], [-3.63, 2.3, 16.44], [-1.32, 3.13, 16.83], [-1.09, 1.28, 16.9], [-0.58, 4.65, 6.64], [-2.55, -0.84, 6.57], [-2.55, 5.49, 6.57], [-3.38, 6.97, 7.82], [-1.42, 7.87, 7.86], [-1.42, 6.07, 7.86], [-0.59, 4.65, 9.38], [-2.54, -0.91, 9.32], [-2.54, 5.55, 9.32], [-3.42, 6.97, 10.74], [-1.46, 7.88, 10.75], [-1.46, 6.05, 10.76], [-0.61, 4.65, 12.23], [-2.56, -0.92, 12.2], [-2.56, 5.57, 12.21], [-3.42, 6.97, 13.59], [-1.48, 7.89, 13.69], [-1.48, 6.04, 13.7], [-0.67, 4.64, 15.17], [-2.56, -0.92, 15.16], [-2.59, 5.56, 15.15], [-3.72, 7.0, 16.32], [-1.75, 7.86, 16.83], [-1.84, 5.96, 16.81], [-4.62, 4.65, 6.64], [-6.59, -0.84, 6.57], [-6.59, 5.49, 6.57], [-7.42, -2.32, 7.82], [-5.46, -1.42, 7.86], [-5.46, 6.07, 7.86], [-4.63, 4.65, 9.38], [-6.58, -0.91, 9.32], [-6.58, -3.74, 9.32], [-7.46, -2.32, 10.74], [-5.5, -1.41, 10.75], [-5.5, 6.05, 10.76], [-4.64, 4.65, 12.18], [-6.61, -0.9, 12.17], [-6.61, -3.74, 12.17], [-7.48, -2.33, 13.54], [-5.51, -1.41, 13.58], [-5.51, 6.06, 13.58], [-4.66, 4.63, 15.01], [-6.68, -0.83, 14.94], [-6.66, -3.79, 14.97], [-7.41, -2.28, 16.3], [-5.55, -1.43, 16.17], [-5.56, -3.2, 16.25], [-4.62, 0.0, 6.64], [-6.59, 3.81, 6.57], [-6.59, 0.85, 6.57], [-7.42, 2.33, 7.82], [-5.46, 3.22, 7.86], [-5.46, 1.43, 7.86], [-4.63, 0.0, 9.38], [-6.58, 3.74, 9.32], [-6.58, 0.91, 9.32], [-7.46, 2.32, 10.74], [-5.5, 3.24, 10.75], [-5.5, 1.41, 10.76], [-4.64, 0.01, 12.18], [-6.61, 3.73, 12.18], [-6.61, 0.92, 12.19], [-7.49, 2.32, 13.57], [-5.51, 3.23, 13.61], [-5.51, 1.42, 13.61], [-4.66, 0.03, 15.03], [-6.64, 3.71, 15.04], [-6.64, 0.95, 15.06], [-7.46, 2.33, 16.44], [-5.56, 3.26, 16.47], [-5.57, 1.29, 16.6], [-4.76, 2.71, 29.32], [-6.35, 2.73, 29.31], [-5.56, 1.33, 29.31], [-5.59, 5.26, 28.61], [-3.76, 3.27, 28.12], [-1.99, 3.28, 28.13], [-2.88, 4.78, 28.17], [-4.66, 0.65, 26.7], [-3.79, 2.15, 26.7], [-6.5, 0.65, 26.72], [-7.38, 2.15, 26.72], [-4.7, 3.71, 26.63], [-6.45, 3.71, 26.63], [-1.98, 4.29, 25.23], [-3.77, 4.3, 25.23], [-2.88, 2.72, 25.27], [-5.57, 2.18, 24.57], [-1.1, 4.8, 23.87], [-4.65, 4.81, 23.88], [-2.88, 1.69, 23.93], [-7.35, 2.16, 22.49], [-6.47, 3.67, 22.48], [-3.82, 2.16, 22.5], [-4.68, 3.67, 22.5], [-2.01, 5.21, 22.36], [-3.76, 5.21, 22.36], [-7.33, 1.19, 21.0], [-3.81, 1.19, 21.01], [-5.58, 4.16, 20.95], [-2.93, 3.65, 20.49], [-6.41, 1.59, 19.64], [-4.72, 1.6, 19.65], [-5.59, 3.21, 19.44], [-4.68, 3.93, 17.89], [-3.84, 5.44, 17.98], [-1.18, 3.79, 18.52], [-2.08, 5.32, 18.52], [-2.1, 2.25, 18.15], [-3.83, 2.36, 18.47], [-7.45, -1.93, 29.32], [-0.97, 2.73, 29.31], [-0.18, 1.33, 29.31], [-0.21, 5.26, 28.61], [-6.45, -1.38, 28.12], [-4.68, -1.36, 28.13], [-5.57, 0.13, 28.17], [-7.35, -4.0, 26.7], [-6.48, -2.49, 26.7], [-1.12, 0.65, 26.72], [-1.99, 2.15, 26.72], [-7.39, -0.94, 26.63], [-1.06, 3.71, 26.63], [-4.68, -0.36, 25.23], [-6.46, -0.35, 25.23], [-5.57, -1.92, 25.27], [-0.19, 2.18, 24.57], [-3.8, 0.15, 23.87], [-7.34, 0.17, 23.88], [-5.58, -2.95, 23.93], [-1.97, 2.16, 22.49], [-1.09, 3.67, 22.48], [-6.51, -2.49, 22.5], [-7.38, -0.98, 22.5], [-4.7, 0.56, 22.36], [-6.45, 0.57, 22.36], [-2.05, 1.26, 21.01], [-6.5, -3.56, 20.94], [-0.08, 4.26, 21.02], [-5.57, -0.75, 20.4], [-1.19, 2.02, 19.68], [-7.56, -3.16, 19.57], [-7.97, -1.41, 19.63], [-7.46, -0.73, 18.06], [-6.6, 0.78, 17.97], [-3.65, -0.74, 18.06], [-4.53, 0.77, 17.98], [-4.6, -2.23, 18.44], [-6.53, -2.22, 18.44], [-2.06, 7.36, 29.32], [-3.66, -1.92, 29.31], [-2.87, 5.97, 29.31], [-2.9, 0.62, 28.61], [-1.07, 7.91, 28.12], [-7.37, 3.28, 28.13], [-0.19, 0.13, 28.17], [-1.97, 5.29, 26.7], [-1.1, 6.8, 26.7], [-3.81, 5.29, 26.72], [-4.69, -2.49, 26.72], [-2.01, -0.94, 26.63], [-3.75, -0.94, 26.63], [-7.37, 4.29, 25.23], [-1.08, -0.35, 25.23], [-0.19, 7.37, 25.27], [-2.88, 6.82, 24.57], [-6.49, 4.8, 23.87], [-1.96, 0.17, 23.88], [-0.19, 6.34, 23.93], [-4.66, -2.48, 22.49], [-3.78, -0.98, 22.48], [-1.13, 6.8, 22.5], [-1.99, -0.98, 22.5], [-7.39, -4.08, 22.36], [-1.07, 0.57, 22.36], [-4.64, 5.71, 20.94], [-1.01, 5.91, 21.01], [-2.98, -0.38, 21.02], [-0.14, 8.32, 20.5], [-3.57, 6.13, 19.58], [-1.86, 6.64, 19.67], [-3.15, -1.41, 19.63], [-1.88, -0.84, 18.51], [-0.97, 0.69, 18.58], [-6.47, 3.91, 17.9], [-7.31, -3.84, 17.96], [-7.32, 2.36, 18.48], [-0.99, 6.89, 18.13]], "largest_force_eV_per_A": 0.065}, "notes_on_the_results": {"warnings": ["ScB₁₂ has few states at its Fermi level, which its faces, strain or doping can therefore move, and it's calculated without spin–orbit coupling."]}, "run_times": ["structure search with the learned potential PET-MAD and D3 (213 atoms): 867 s on 16 vCPUs (AMD EPYC).", "r²SCAN+rVV10 relaxation of a slab in our DFT code, 5 runs (96 to 213 atoms): 40 to 509 s each on 16 vCPUs (AMD EPYC, Intel Xeon).", "r²SCAN+rVV10 single point of a slab in our DFT code, 2 runs (213 atoms): 418 to 435 s each on 60 vCPUs (AMD EPYC, Intel Xeon).", "r²SCAN+rVV10 single point of a slab in our DFT code, 3 runs (96 to 117 atoms): 190 to 287 s each on 16 vCPUs (AMD EPYC, Intel Xeon)."]}